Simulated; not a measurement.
{"formula": "LiAl3", "space_group": "Pm-3m", "property": "the elastic constants, and the bulk, shear and Young's moduli", "method": {"name": "small strains, starting from the crystal as relaxed in LDA", "program": "our DFT code", "run_in": "LDA", "as_run": ["Our DFT code strained the relaxed crystal, in LDA."], "in_general": "The cell is strained slightly along each independent direction, its atoms are relaxed, and the elastic constants are read from the stresses, in the ground state's own method and magnetic order. The moduli are Hill's means for a dense polycrystal at 0 K. They say how a perfect crystal gives at first, and nothing of when it yields or breaks. Our DFT code, VASP or ABINIT gives the forces and stresses, and our own scripts fit the constants to them. Outside our DFT code they also relax the atoms, and they correct VASP's stress for its cutoff."}, "notes": ["Our DFT code strained the relaxed crystal, in LDA."], "structure": {"cell": {"a": 3.964}, "sites": [["Li", "1a", 0, 0, 0], ["Al", "3c", 0, 0.5, 0.5]], "relaxed_in": "LDA", "starting_structure": "a calculated one from the Materials Project"}, "values": {"bulk_modulus_in_GPa": 70, "shear_modulus_in_GPa": 47, "Young's_modulus_in_GPa": 115}, "notes_on_the_results": {"notes": ["Elastic constants in GPa (atoms relaxed under strains of about 2%): C₁₁ = 143, C₁₂ = 33.6, C₄₄ = 42.2.", "A polycrystal, by Hill's mean: bulk modulus 70.0 GPa, shear modulus 46.8 GPa, Young's modulus 115 GPa, Poisson's ratio 0.23."]}, "run_times": {"this_calculation": ["Our DFT code, LDA relaxation in a fixed cell for the elastic constants, 2 runs (4 atoms, 19×19×19 k-mesh, 1 step): 2 to 4 s each on 16 vCPUs (AMD EPYC)."]}}